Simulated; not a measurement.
{"formula": "YbAu3Al7", "space_group": "R-3c", "property": "Mössbauer parameters", "of": {"nucleus": "197Au"}, "method": {"name": "r²SCAN", "program": "dft", "known_error": "Those of linear gold(I) were 11 to 38% too small, and those of square-planar gold(III) up to 1.9 mm/s off, most of all where the measured one is near zero. These runs use the DFT code's usual PAW data, as the ground state did."}, "notes": ["The hyperfine field rests on the calculated magnetic order, leaves out its orbital and dipolar parts, which can be as large, and isn't given as a value. It has hardly been tested at this nucleus, and may be several times off.", "Spin–orbit coupling is left out, which can move the gradients at and beside Yb and Au. In our tests it moved some heavy elements' by next to nothing, and Bi's in Bi₂Se₃ by over half.", "The gradients are those of the magnetic state, whose order, uneven filling of the orbitals or slight distortion can give a site a gradient or an asymmetry that the structure's symmetry forbids.", "A range runs over a site's atoms, which the magnetic state makes differ.", "The line was fitted to shifts from −1.47 to +2.45 mm/s, so one outside that range may be further off.", "The remaining notes are on the crystal's structure and ground state.", "r²SCAN binds trivalent Yb too weakly, by about 0.6 eV for each Yb atom beyond its usual error, and divalent YbCl₂ by 0.4, in our tests against measurement. It also puts Yb's filled 4f levels too high, which narrows the gap of a compound of divalent Yb or closes it."], "caution": "The crystal's structure or ground state is in some doubt; see the notes after the results.", "values": {"sites": {"Au": {"isomer_shift_mm_per_s": null, "quadrupole_splitting_mm_per_s": -0.97, "Vzz_1e21_V_per_m2": -9.03, "asymmetry": {"from": 0.2, "to": 0.24}, "contact_hyperfine_field_T": null}}}, "structure": {"cell": {"a": 8.033, "c": 21.094}, "sites": [["Yb", "6b", 0, 0, 0], ["Au", "18e", 0.3251, 0, 0.25], ["Al", "6a", 0, 0, 0.25], ["Al", "36f", 0.0103, 0.2056, 0.1373]], "relaxed_in": "r²SCAN", "starting_structure": "a measured one from the Crystallography Open Database"}, "ground_state": {"method": "r²SCAN", "program": "dft", "energy_above_hull_meV_per_atom": 10, "magnetic_order": "antiferromagnetic", "kind_of_order_is_decided_in_this_method": false}, "notes_on_the_results": {"notes": ["The parameters are for atoms at rest. Velocities are for the γ ray of 77.3 keV. The splitting has the sign of eQVzz, for the ground level's tabulated quadrupole moment Q of +547 mb (Stone, IAEA, INDC(NDS)-0833, 2021).", "At Au the isomer shift comes out as +4.81 mm/s.", "At Au, a coarser mesh of k-points changes the quadrupole splitting by 0.06 mm/s.", "At Au the calculation gives a contact hyperfine field of size 0.0 to 1.2 T.", "By Löwdin's projections in the DFT code, Au's d orbitals hold 9.49 electrons, and dxy + dx²−y² − (dxz + dyz)/2 − dz² is +0.03, with z along the axis of Vzz. These counts move charge from anions to cations, so they compare only between sites with like neighbours, and to about 0.03 electron. A positive imbalance makes Vzz more positive, but uneven p orbitals, which aren't counted, often outweigh it.", "The isomer shift is against a source in Pt, from the density at the nucleus by a straight line that is fitted to the measured shifts of 12 sites. It misses those by nearly a fifth of their range, so the shift isn't given as a value.", "The remaining notes are on the crystal's structure and ground state.", "The magnetic order is undecided, since the lowest states are too close to rank with confidence. DFT often gives a metal weak moments that the real one lacks, so this one's may not be real.", "Spin–orbit coupling takes the ground state's density of states at the Fermi level from 0.57 to 0.81 per eV per atom. So large a change may come from a sharp peak, and is then unreliable."]}, "run_times": {"this_property": ["r²SCAN single point with electric field gradients (44 atoms, 144 k-points, spin-polarised): 4.9 min on 16 vCPUs (Intel Xeon).", "r²SCAN single point with electric field gradients on a coarser k-mesh as a check (44 atoms, 72 k-points, spin-polarised): 86 s on 16 vCPUs (Intel Xeon).", "r²SCAN single point (44 atoms, 108 k-points, spin-polarised): 5.8 min on 16 vCPUs (AMD EPYC).", "Together these used 3.2 vCPU-hours."]}}